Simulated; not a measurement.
{"material": "Ta(110) on YF₃(010) (β-YF₃ structure)", "family": "metal films on oxides and halides", "design": {"metal": "Ta(110)", "substrate": "YF3(010)"}, "interface": "Ta(110) on YF₃(010) (β-YF₃ structure)", "metal_structure": "bcc", "model": "A clean film on a clean face, at 0 K. It is strained to a common cell with at least six of its atoms to a layer, and never to a smaller one or a multiple of that, even where the two lattices match, so it usually meets the face at many different sites. The work of adhesion is the work to part them, or twice the metal's surface energy if that is less. The contact angle follows from it by the Young–Dupré equation.", "method": "r²SCAN+rVV10 with PAW at 450 eV, in the DFT code. The learned potential PET-MAD searched for the face's reconstruction and the film's placing, and DFT relaxed the lowest that it found, with the ceramic's lower half held and the film's outer layers rigid. There is no dipole correction. Each material's crystal and surface energy, and an insulator's band edges, were calculated once beforehand, and aren't among this design's timed runs.", "check_against_measurements": {"summary": "The work of adhesion was compared with published wetting, mostly read at second hand (Harding 1970, Ogino 1973, Li 1992, Gladkikh 2015, and others). Nearly all is of liquid drops, whose works were divided by 0.78, the median ratio of the liquids' measured tensions to the calculated surface energies. On 46 pairs, changes were 0.73 J/m² off, against 0.84 for predicting none, but changes of substrate alone were no better than predicting none, and Fe, Co and Ni on silica came out about 1 J/m² too low. So the least change is supported only for a change of metal. A single contact angle, fitted to all pairs, does better, at 0.60. Pairs that reacted in the laboratory were left out, though some are allowed here, such as Ti on MgO. The angle was not scored, and the height and the barrier are unchecked. Three pairs that were found later, on Y₂O₃ and BaTiO₃, were missed by 0.4 to 0.6 J/m², and leave those figures nearly as they are. Only 16 of the listed crystals were compared, so the rest are unchecked, as are films of Sb, Bi and compounds.", "properties": {"work of adhesion": {"bar": "missed, with an error in a change of 0.73 J/m² where at most 0.45 was allowed, and 73% of signs right where 80% were needed", "least_change_taken_as_resolved": "0.8 J/m²"}}, "failed": {"a work of adhesion's change between two substrates": "an error in a change of 0.68 J/m², against a bar of 0.45 and 0.60 for predicting no change"}}, "known_limit": "The work to part is the strained film's, while the metal's surface energy is the unstrained one. The contact angle, the cap on the work of adhesion and any interface energy therefore mix the two, and may be biased where the strain changes the film's area by over 5%, as it does in this cell. The size of that bias wasn't calculated.", "work_of_adhesion_J_per_m2": 0.72, "work_to_part_J_per_m2": 0.72, "work_to_part_before_sides_relax_J_per_m2": 1.09, "work_to_part_by_PET_MAD_J_per_m2": 0.61, "given_back_as_sides_relax_J_per_m2": {"film": 0.19, "ceramic": 0.18}, "contact_angle_degrees": 138, "metal_surface_energy_J_per_m2": 2.86, "ceramic_surface_energy_mean_of_both_faces_J_per_m2": 0.81, "first_layer_above_highest_ceramic_atom_angstrom": 2.27, "first_layer_to_nearest_ceramic_atom": {"Ta–F": {"least_angstrom": 2.15, "mean_angstrom": 2.78, "film_atoms": 12, "film_atoms_near_the_least": 6, "near_means_within_angstrom": 0.35}, "Ta–Y": {"least_angstrom": 3.68, "mean_angstrom": 3.89, "film_atoms": 12, "film_atoms_near_the_least": 9, "near_means_within_angstrom": 0.35}}, "in_the_top_angstrom_of_a_cell_of_the_bare_face": "2 F", "area_angstrom2": 83.0, "film_principal_strains": [-0.0344, -0.0673], "angle_as_laid_between_film_shortest_in_plane_bond_and_face_shortest_repeat_degrees": 36.2, "k_mesh": [3, 3, 1], "electron_barrier_with_HSE06_edges_eV": 3.34, "ceramic_HSE06_gap_on_its_mesh_eV": 10.32, "barrier_range_over_the_middle_atoms_eV": 0.2, "barrier_definition": "The bulk's HSE06 conduction edge, lined up on the electrostatic potential at the slab's middle atoms, less the slab's r²SCAN+rVV10 Fermi level. The range is the span of those atoms' line-ups. That span is between single sites of a thin, relaxed slab, and isn't the mean's error. In 173 test designs the innermost atoms alone moved the mean by at most about 0.25 eV.", "bulk_HSE06_and_r2SCAN_edges_seconds_on_16_CPUs": 31, "crystals": ["YF₃ is indexed in Pnma, with a = 6.364 Å, b = 6.838 Å, c = 4.347 Å, as DFT relaxed it. It started from the Crystallography Open Database's entry 4124705, which PET-MAD relaxed first."], "structure_relaxed_by_PET_MAD": {"cell_angstrom": [[4.347, 6.364, 0.0], [-8.694, 6.364, 0.0], [0.0, 0.0, 33.438]], "elements": ["F", "F", "F", "F", "F", "F", "Y", "Y", "Y", "Y", "Y", "Y", "F", "F", "F", "F", "F", "F", "F", "F", "F", "F", "F", "F", "F", "F", "F", "F", "F", "F", "Y", "Y", "Y", "Y", "Y", "Y", "F", "F", "F", "F", "F", "F", "F", "F", "F", "F", "F", "F", "F", "F", "F", "F", "F", "F", "Y", "Y", "Y", "Y", "Y", "Y", "F", "F", "F", "F", "F", "F", "F", "F", "F", "F", "F", "F", "F", "F", "F", "F", "F", "F", "Y", "Y", "Y", "Y", "Y", "Y", "F", "F", "F", "F", "F", "F", "F", "F", "F", "F", "F", "F", "Ta", "Ta", "Ta", "Ta", "Ta", "Ta", "Ta", "Ta", "Ta", "Ta", "Ta", "Ta", "Ta", "Ta", "Ta", "Ta", "Ta", "Ta", "Ta", "Ta", "Ta", "Ta", "Ta", "Ta", "Ta", "Ta", "Ta", "Ta", "Ta", "Ta", "Ta", "Ta", "Ta", "Ta", "Ta", "Ta", "Ta", "Ta", "Ta", "Ta", "Ta", "Ta", "Ta", "Ta", "Ta", "Ta", "Ta", "Ta"], "positions_angstrom": [[-0.607, 7.376, 5.5], [-4.954, 7.376, 5.5], [-0.607, 1.011, 5.5], [-1.57, 10.558, 5.5], [2.777, 4.194, 5.5], [-1.57, 4.194, 5.5], [-4.697, 5.563, 6.757], [-4.697, 11.927, 6.757], [-0.35, 5.563, 6.757], [-1.827, 8.745, 6.757], [-6.174, 8.745, 6.757], [-1.827, 2.38, 6.757], [-3.895, 9.683, 6.714], [0.452, 3.318, 6.714], [-3.895, 3.318, 6.714], [-2.629, 6.5, 6.714], [-6.976, 6.5, 6.714], [1.718, 6.5, 6.714], [-1.617, 10.6, 8.074], [2.73, 4.236, 8.074], [-1.617, 4.236, 8.074], [-0.559, 7.418, 8.074], [-4.906, 7.418, 8.074], [-0.559, 1.054, 8.074], [-2.703, 8.503, 8.891], [-7.05, 8.503, 8.891], [-2.703, 2.139, 8.891], [-3.82, 11.685, 8.892], [0.527, 5.321, 8.892], [-3.82, 5.321, 8.892], [-4.066, 7.196, 10.19], [0.281, 0.831, 10.19], [0.281, 7.196, 10.19], [-2.457, 10.378, 10.19], [1.89, 4.013, 10.19], [-2.456, 4.013, 10.19], [-0.378, 9.407, 10.198], [-4.725, 9.407, 10.198], [-0.378, 3.042, 10.198], [-6.144, 6.225, 10.198], [2.55, 6.225, 10.198], [-1.797, 6.225, 10.198], [-3.833, 11.672, 11.468], [0.514, 5.308, 11.468], [-3.833, 5.308, 11.468], [-2.687, 8.49, 11.468], [-7.034, 8.49, 11.468], [-2.687, 2.126, 11.468], [-0.503, 7.401, 12.389], [-4.85, 7.408, 12.381], [-0.499, 1.051, 12.408], [-1.661, 10.584, 12.383], [2.675, 4.228, 12.389], [-1.676, 4.23, 12.415], [-4.596, 5.497, 13.606], [-4.616, 11.872, 13.622], [-0.247, 5.496, 13.622], [-1.925, 8.67, 13.59], [-6.276, 8.689, 13.605], [-1.913, 2.331, 13.64], [-3.974, 9.667, 13.684], [0.355, 3.291, 13.672], [-3.96, 3.296, 13.67], [-2.535, 6.462, 13.671], [-6.888, 6.469, 13.678], [1.804, 6.489, 13.679], [-1.634, 10.535, 14.925], [2.651, 4.218, 14.946], [-1.621, 4.215, 15.033], [-0.509, 7.397, 14.944], [-4.85, 7.418, 14.901], [-0.528, 1.036, 14.998], [-2.659, 8.42, 15.84], [-7.05, 8.486, 15.829], [-2.7, 2.151, 15.865], [-3.845, 11.646, 15.811], [0.541, 5.309, 15.859], [-3.807, 5.31, 15.866], [-4.213, 7.258, 17.025], [0.313, 0.783, 17.098], [0.233, 7.203, 17.045], [-2.429, 10.34, 16.994], [1.905, 3.99, 17.109], [-2.446, 4.04, 17.16], [-0.374, 9.442, 17.212], [-4.725, 9.511, 17.008], [-0.312, 3.032, 17.274], [-6.141, 6.159, 16.904], [2.664, 6.147, 17.177], [-1.77, 6.22, 17.208], [-3.52, 11.654, 18.42], [0.587, 5.395, 18.363], [-3.933, 5.546, 18.425], [-2.948, 8.577, 18.393], [-6.7, 8.207, 18.279], [-2.696, 2.051, 18.336], [-4.344, 15.702, 20.795], [-5.082, 13.107, 20.851], [-1.354, 16.76, 20.862], [-6.415, 17.309, 20.902], [-7.199, 14.721, 20.454], [-3.562, 18.318, 20.471], [-8.636, 18.831, 20.523], [-9.428, 16.26, 20.868], [-5.682, 19.943, 20.859], [-2.113, 14.192, 20.428], [-11.608, 17.897, 20.533], [-7.859, 21.493, 20.497], [-2.848, 16.242, 23.121], [-3.555, 13.617, 23.099], [-4.282, 10.971, 23.124], [-5.001, 17.863, 23.147], [-5.756, 15.186, 23.128], [-6.479, 12.518, 23.128], [-7.214, 19.429, 23.118], [-7.934, 16.798, 23.143], [-8.635, 14.16, 23.13], [-9.374, 21.027, 23.063], [-10.096, 18.372, 23.074], [-10.841, 15.707, 23.121], [-4.303, 15.731, 25.607], [-5.028, 13.079, 25.607], [-1.405, 16.792, 25.607], [-6.477, 17.322, 25.607], [-7.201, 14.67, 25.607], [-3.579, 18.383, 25.607], [-8.65, 18.913, 25.607], [-9.375, 16.261, 25.607], [-5.752, 19.974, 25.607], [-2.13, 14.14, 25.607], [-11.548, 17.852, 25.607], [-7.926, 21.565, 25.607], [-2.854, 16.261, 27.938], [-3.579, 13.61, 27.938], [-4.303, 10.958, 27.938], [-5.028, 17.852, 27.938], [-5.752, 15.201, 27.938], [-6.477, 12.549, 27.938], [-7.201, 19.444, 27.938], [-7.926, 16.792, 27.938], [-8.65, 14.14, 27.938], [-9.375, 21.035, 27.938], [-10.099, 18.383, 27.938], [-10.824, 15.731, 27.938]]}, "structure_relaxed_by_DFT": {"cell_angstrom": [[4.347, 6.364, 0.0], [-8.694, 6.364, 0.0], [0.0, 0.0, 33.438]], "elements": ["F", "F", "F", "F", "F", "F", "Y", "Y", "Y", "Y", "Y", "Y", "F", "F", "F", "F", "F", "F", "F", "F", "F", "F", "F", "F", "F", "F", "F", "F", "F", "F", "Y", "Y", "Y", "Y", "Y", "Y", "F", "F", "F", "F", "F", "F", "F", "F", "F", "F", "F", "F", "F", "F", "F", "F", "F", "F", "Y", "Y", "Y", "Y", "Y", "Y", "F", "F", "F", "F", "F", "F", "F", "F", "F", "F", "F", "F", "F", "F", "F", "F", "F", "F", "Y", "Y", "Y", "Y", "Y", "Y", "F", "F", "F", "F", "F", "F", "F", "F", "F", "F", "F", "F", "Ta", "Ta", "Ta", "Ta", "Ta", "Ta", "Ta", "Ta", "Ta", "Ta", "Ta", "Ta", "Ta", "Ta", "Ta", "Ta", "Ta", "Ta", "Ta", "Ta", "Ta", "Ta", "Ta", "Ta", "Ta", "Ta", "Ta", "Ta", "Ta", "Ta", "Ta", "Ta", "Ta", "Ta", "Ta", "Ta", "Ta", "Ta", "Ta", "Ta", "Ta", "Ta", "Ta", "Ta", "Ta", "Ta", "Ta", "Ta"], "positions_angstrom": [[-0.607, 7.376, 5.5], [-4.954, 7.376, 5.5], [-0.607, 1.011, 5.5], [-1.57, 10.558, 5.5], [2.777, 4.194, 5.5], [-1.57, 4.194, 5.5], [-4.697, 5.563, 6.757], [-4.697, 11.927, 6.757], [-0.35, 5.563, 6.757], [-1.827, 8.745, 6.757], [-6.174, 8.745, 6.757], [-1.827, 2.38, 6.757], [-3.895, 9.683, 6.714], [0.452, 3.318, 6.714], [-3.895, 3.318, 6.714], [-2.629, 6.5, 6.714], [-6.976, 6.5, 6.714], [1.718, 6.5, 6.714], [-1.617, 10.6, 8.074], [2.73, 4.236, 8.074], [-1.617, 4.236, 8.074], [-0.559, 7.418, 8.074], [-4.906, 7.418, 8.074], [-0.559, 1.054, 8.074], [-2.703, 8.503, 8.891], [-7.05, 8.503, 8.891], [-2.703, 2.139, 8.891], [-3.82, 11.685, 8.892], [0.527, 5.321, 8.892], [-3.82, 5.321, 8.892], [-4.066, 7.196, 10.19], [0.281, 0.831, 10.19], [0.281, 7.196, 10.19], [-2.457, 10.378, 10.19], [1.89, 4.013, 10.19], [-2.456, 4.013, 10.19], [-0.378, 9.407, 10.198], [-4.725, 9.407, 10.198], [-0.378, 3.042, 10.198], [-6.144, 6.225, 10.198], [2.55, 6.225, 10.198], [-1.797, 6.225, 10.198], [-3.833, 11.672, 11.468], [0.514, 5.308, 11.468], [-3.833, 5.308, 11.468], [-2.687, 8.49, 11.468], [-7.034, 8.49, 11.468], [-2.687, 2.126, 11.468], [-0.512, 7.412, 12.337], [-4.855, 7.419, 12.332], [-0.508, 1.062, 12.351], [-1.655, 10.6, 12.335], [2.684, 4.244, 12.334], [-1.666, 4.243, 12.359], [-4.608, 5.525, 13.612], [-4.628, 11.904, 13.621], [-0.261, 5.52, 13.622], [-1.906, 8.701, 13.585], [-6.253, 8.724, 13.6], [-1.894, 2.363, 13.636], [-3.964, 9.693, 13.619], [0.372, 3.32, 13.607], [-3.954, 3.323, 13.61], [-2.538, 6.49, 13.618], [-6.887, 6.499, 13.626], [1.798, 6.518, 13.627], [-1.626, 10.558, 14.878], [2.67, 4.246, 14.884], [-1.607, 4.234, 14.968], [-0.504, 7.43, 14.878], [-4.842, 7.448, 14.849], [-0.514, 1.07, 14.924], [-2.656, 8.447, 15.773], [-7.041, 8.512, 15.756], [-2.692, 2.171, 15.796], [-3.817, 11.667, 15.742], [0.555, 5.33, 15.789], [-3.791, 5.326, 15.785], [-4.204, 7.263, 16.99], [0.325, 0.805, 17.056], [0.226, 7.226, 16.994], [-2.419, 10.353, 16.985], [1.923, 4.005, 17.098], [-2.443, 4.051, 17.165], [-0.357, 9.462, 17.118], [-4.718, 9.52, 16.938], [-0.29, 3.059, 17.191], [-6.113, 6.153, 16.834], [2.695, 6.148, 17.054], [-1.764, 6.228, 17.096], [-3.545, 11.681, 18.337], [0.633, 5.465, 18.288], [-3.917, 5.544, 18.33], [-2.923, 8.553, 18.308], [-6.677, 8.199, 18.188], [-2.671, 1.998, 18.248], [-4.351, 15.714, 20.716], [-5.084, 13.098, 20.769], [-1.371, 16.73, 20.797], [-6.437, 17.286, 20.792], [-7.178, 14.687, 20.395], [-3.572, 18.326, 20.427], [-8.668, 18.858, 20.51], [-9.408, 16.252, 20.754], [-5.688, 19.93, 20.771], [-2.102, 14.156, 20.398], [-11.607, 17.884, 20.492], [-7.856, 21.494, 20.449], [-2.854, 16.227, 23.111], [-3.564, 13.594, 23.068], [-4.288, 10.949, 23.103], [-5.017, 17.849, 23.106], [-5.756, 15.177, 23.095], [-6.474, 12.515, 23.088], [-7.219, 19.426, 23.086], [-7.945, 16.794, 23.119], [-8.641, 14.14, 23.079], [-9.371, 21.012, 23.006], [-10.108, 18.372, 23.027], [-10.836, 15.71, 23.086], [-4.304, 15.717, 25.525], [-5.029, 13.066, 25.525], [-1.407, 16.778, 25.525], [-6.478, 17.308, 25.525], [-7.202, 14.657, 25.525], [-3.58, 18.369, 25.525], [-8.651, 18.9, 25.525], [-9.376, 16.248, 25.525], [-5.754, 19.96, 25.525], [-2.131, 14.126, 25.525], [-11.549, 17.839, 25.525], [-7.927, 21.551, 25.525], [-2.856, 16.248, 27.856], [-3.58, 13.596, 27.856], [-4.304, 10.944, 27.856], [-5.029, 17.839, 27.856], [-5.754, 15.187, 27.856], [-6.478, 12.535, 27.856], [-7.202, 19.43, 27.856], [-7.927, 16.778, 27.856], [-8.651, 14.126, 27.856], [-9.376, 21.021, 27.856], [-10.1, 18.369, 27.856], [-10.825, 15.717, 27.856]]}, "run_times": ["search of a film's placings with PET-MAD (144 atoms): 191 s on 16 vCPUs (AMD EPYC).", "r²SCAN+rVV10 relaxation of a slab, 5 runs (48 to 144 atoms): 41 to 466 s each on 16 vCPUs (AMD EPYC).", "r²SCAN+rVV10 levels of a slab (144 atoms): 108 s on 16 vCPUs (AMD EPYC)."]}